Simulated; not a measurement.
{"formula": "ScIn7", "space_group": "Fm-3m", "property": "Bader charges", "method": {"name": "r²SCAN, with Bader's analysis of the density", "program": "our DFT code", "known_error": "In our tests on over 100 crystals, our DFT code's and VASP's mean charges of an element differed by 0.01 e in the median, and by about 0.3 e at most, in perchlorates, where our DFT code's match a calculation with all the electrons."}, "notes": ["Sites are numbered by element in the order of the structure's list, and are given only where an element's atoms differ by 0.05 e or more.", "A Bader charge is not an oxidation state: in a salt it's usually smaller, and in an alloy it also counts how the atoms share the space.", "Our own script averages the atoms' charges, and gives any maximum of the density on a bond between two like atoms of a non-metal or metalloid to those atoms.", "Electrons between the atoms, as in an electride, count as an atom's unless the density has a maximum there."], "values": {"mean_charges_e": {"Sc": 1.4, "In": -0.2}, "charges_of_unlike_sites_e": {"In1": 0.03, "In2": -0.24}, "mean_basin_volumes_Å3": {"Sc": 14.3, "In": 26.1}}, "structure": {"cell": {"a": 9.237}, "sites": [["Sc", "4a", 0, 0, 0], ["In", "4b", 0.5, 0.5, 0.5], ["In", "24d", 0, 0.25, 0.25]], "relaxed_in": "r²SCAN", "starting_structure": "a calculated one from the Alexandria database"}, "ground_state": {"method": "r²SCAN", "program": "our DFT code", "energy_above_hull_meV_per_atom": 59, "magnetic_order": "none"}, "run_times": {"this_property": ["Our DFT code, r²SCAN single point with Bader charges (8 atoms, 8×8×8 k-mesh): 9 s on 4 vCPUs (AMD EPYC)."]}}